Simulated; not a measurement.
{"formula": "ZrIrPdAl", "space_group": "F-43m", "property": "orbital make-up of the electronic states", "method": {"name": "r²SCAN, with Löwdin's projections of the states", "program": "our DFT code", "known_error": "In our tests on 61 crystals, our DFT code and VASP agreed within 0.05 eV on a centre and 1 point on a share nine times in ten, but another choice of orbitals often changes a share by 10 to 60% of itself, and typically moves a centre by 0.1 eV, or by 0.3 for an early metal's d and 0.7 for a metal's p."}, "notes": ["Our DFT code projects the states on free atoms' orbitals, made orthogonal by Löwdin's method, and our own script averages over energy, so counts and shares are approximate.", "A shell's centre is the mean energy of the middle 80% of its filled states, over all its element's atoms, and its marks are the means around their 10% and 90% points. Its count includes its share of the bonds, so a formally empty shell has one too.", "Energies are from the Fermi level, and states are counted down to −12 eV, or −17 for Zr 4d and Al 3p. A shell may have gaps between its marks, so its centre is a mean and needn't be a level. Weight in a distant band can pull a mark far out, and the centre too.", "Densities of states are of both spins, and are converged to about 5%, except beside narrow peaks and in dips. Those at the Fermi level are averaged over about 0.1 eV, so beside a steep edge they take in its tail.", "The rest of the states lies in shells that aren't named, such as most elements' outer s, or in no orbital, as between the atoms. Most metals' empty p shells aren't projected on, so their neighbours' counts and shares take in part of that weight.", "These states are calculated without spin–orbit coupling, which would split Ir 5d."], "structure": {"cell": {"a": 6.375}, "sites": [["Zr", "4a", 0, 0, 0], ["Ir", "4c", 0.25, 0.25, 0.25], ["Pd", "4d", 0.75, 0.75, 0.75], ["Al", "4b", 0.5, 0.5, 0.5]], "relaxed_in": "r²SCAN", "starting_structure": "a calculated one from the Alexandria database"}, "values": {"filled_shells": {"Zr 4d": {"electrons_per_atom": 2.9, "centre_eV": -3.46, "lower_mark_eV": -6.1, "upper_mark_eV": -0.6}, "Ir 5d": {"electrons_per_atom": 8.0, "centre_eV": -3.25, "lower_mark_eV": -5.1, "upper_mark_eV": -1.7}, "Pd 4d": {"electrons_per_atom": 9.2, "centre_eV": -3.98, "lower_mark_eV": -5.4, "upper_mark_eV": -2.1}, "Al 3p": {"electrons_per_atom": 2.3, "centre_eV": -3.84, "lower_mark_eV": -6.2, "upper_mark_eV": -0.7}}, "states_at_the_fermi_level_per_eV_per_atom": 0.5, "mean_states_per_eV_per_atom_in_ranges_from_the_fermi_level": {"−1.5 to 0 eV": 0.39, "−0.3 to 0 eV": 0.45, "0 to 0.3 eV": 0.62, "0 to 1.5 eV": 0.46}, "shares_at_the_fermi_level_percent": {"Zr 4d": 30, "Ir 5d": 23, "Al 3p": 19, "Pd 4d": 18, "the rest": 11}, "states_at_the_fermi_level_per_eV_per_atom_of_its_element": {"Zr 4d": 0.59, "Ir 5d": 0.45, "Pd 4d": 0.35, "Al 3p": 0.38}}, "ground_state": {"method": "r²SCAN", "program": "our DFT code", "energy_above_hull_meV_per_atom": 63, "magnetic_order": "none"}, "notes_on_the_results": {"notes": ["Within 1.5 eV of the Fermi level the density of states, per eV and atom and averaged over about 0.1 eV, is highest (0.67) at +0.25 eV. It stays above half of that from −0.93 to +0.78 eV. Within 1.5 eV of the Fermi level it is lowest (0.13) at −1.15 eV."]}, "run_times": {"this_property": ["Our DFT code, r²SCAN single point with density of states (4 atoms, 10×10×10 k-mesh, 18×18×18 k-mesh for the density of states): 18 s on 4 vCPUs (AMD EPYC)."]}}